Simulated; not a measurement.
{"formula": "La6HgGe2S14", "space_group": "P3", "property": "electric field gradients and quadrupole couplings", "method": {"name": "r²SCAN", "program": "dft", "known_error": "These runs use's own PAW data, which differ from the ground state's."}, "notes": ["The gradients are for atoms at rest. Vzz is the tensor's principal value of largest size. A coupling is the size of eQVzz/h, for the isotope's tabulated quadrupole moment Q (Stone, IAEA, INDC(NDS)-0833, 2021). A site's number counts its element's sites in the structure's order.", "Spin–orbit coupling is left out, which can move the gradients at and beside Hg. In our tests it moved some heavy elements' by next to nothing, and Bi's in Bi₂Se₃ by over half.", "We haven't compared a gradient at Hg with measurement, so the known error doesn't cover it.", "The remaining notes are on the crystal's structure and ground state.", "The gap in r²SCAN is typically 20 to 30% too narrow, by our tests."], "caution": "Some of these results are doubtful; see the notes after them.", "structure": {"cell": {"a": 10.427, "c": 5.861}, "sites": [["La", "3d", 0.1239, 0.3557, 0], ["La", "3d", 0.3584, 0.2332, 0.4949], ["Hg", "1a", 0, 0, 0.7372], ["Ge", "1b", "1/3", "2/3", 0.4169], ["Ge", "1c", "2/3", "1/3", 0.9091], ["S", "1b", "1/3", "2/3", 0.7887], ["S", "1c", "2/3", "1/3", 0.282], ["S", "3d", 0.0911, 0.2583, 0.5185], ["S", "3d", 0.1098, 0.5877, 0.2655], ["S", "3d", 0.256, 0.1678, 0.008], ["S", "3d", 0.5216, 0.1095, 0.7605]], "relaxed_in": "r²SCAN", "starting_structure": "a guess, made by putting other elements into another crystal's structure, and relaxing or resizing it with learned potentials"}, "values": {"sites": {"La1": {"Vzz_1e21_V_per_m2": 7.45, "asymmetry": 0.92, "isotope": "139La", "quadrupole_coupling_size_MHz": 37.1, "highest_NQR_line_MHz": 7.23}, "La2": {"Vzz_1e21_V_per_m2": 7.26, "asymmetry": 0.93, "isotope": "139La", "quadrupole_coupling_size_MHz": 36.2, "highest_NQR_line_MHz": 7.03}, "Hg": {"Vzz_1e21_V_per_m2": 4.39, "asymmetry": 0.0, "Vzz_axis": "along c", "isotope": "201Hg", "quadrupole_coupling_size_MHz": 41.1, "highest_NQR_line_MHz": 20.5}, "Ge1": {"Vzz_1e21_V_per_m2": -3.12, "asymmetry": 0.0, "isotope": "73Ge", "quadrupole_coupling_size_MHz": 14.8, "highest_NQR_line_MHz": 2.47}, "Ge2": {"Vzz_1e21_V_per_m2": -2.18, "asymmetry": 0.0, "isotope": "73Ge", "quadrupole_coupling_size_MHz": 10.3, "highest_NQR_line_MHz": 1.72}, "S1": {"Vzz_1e21_V_per_m2": 14.1, "asymmetry": 0.0, "isotope": "33S", "quadrupole_coupling_size_MHz": 23.6, "highest_NQR_line_MHz": 11.8}, "S2": {"Vzz_1e21_V_per_m2": 13.6, "asymmetry": 0.0, "isotope": "33S", "quadrupole_coupling_size_MHz": 22.9, "highest_NQR_line_MHz": 11.4}, "S3": {"Vzz_1e21_V_per_m2": 6.14, "asymmetry": 0.24, "isotope": "33S", "quadrupole_coupling_size_MHz": 10.3, "highest_NQR_line_MHz": 5.2}, "S4": {"Vzz_1e21_V_per_m2": 13.7, "asymmetry": 0.09, "isotope": "33S", "quadrupole_coupling_size_MHz": 22.9, "highest_NQR_line_MHz": 11.5}, "S5": {"Vzz_1e21_V_per_m2": 4.57, "asymmetry": 0.27, "isotope": "33S", "quadrupole_coupling_size_MHz": 7.68, "highest_NQR_line_MHz": 3.89}, "S6": {"Vzz_1e21_V_per_m2": 13.8, "asymmetry": 0.05, "isotope": "33S", "quadrupole_coupling_size_MHz": 23.2, "highest_NQR_line_MHz": 11.6}}}, "ground_state": {"method": "r²SCAN", "program": "dft", "energy_above_hull_meV_per_atom": 0, "magnetic_order": "none"}, "notes_on_the_results": {"notes": ["Where the asymmetry is near 1, Vzz's sign and axis say little."]}, "run_times": {"this_property": ["r²SCAN single point with electric field gradients (23 atoms, 112 k-points): 34 s on 4 vCPUs (Intel Xeon)."]}}